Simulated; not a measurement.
{"property": "core-level binding energies and their shifts (XPS)", "surface": "bare Ti(0001)", "species": "RuO4 (ruthenium tetroxide), after a reaction on the surface. It is split into ORu (bonded to the surface's Ti) and 3 × O (bonded to the surface's Ti). Within the adsorbate 3 Ru–O bonds opened.", "structure_from": "r²SCAN+rVV10 in our DFT code relaxed it, after a search with a learned potential. That search was for the whole adsorbate and met this product on the way, so other products may lie lower, and the barrier to it wasn't calculated. In that functional it lies at -19.64 eV from the clean slab and the free adsorbate.", "series": ["Core levels of the products of the adsorption of compounds of Ru on bare Ti(0001), changing the ligands", "Core levels of the products of the adsorption of RuO4 on the close-packed faces of bare metals, changing the metal"], "slab": "The slab was cut from the bulk crystal, with 4 atomic layers. The lowest 2 are held at the bulk's places. Here its cell has 64 Ti, Ru and 4 O in all, on 1.19 nm², which makes 0.84 of the added species per nm². This slab's lowest state is magnetic in r²SCAN+rVV10, and more weakly so in RPBE, which wasn't checked against a measurement.", "definition": "A binding energy is the energy that takes one electron out of that atom's core shell, with the other electrons relaxed and the nuclei held, as in the main line of an X-ray photoelectron spectrum (XPS). It counts from the Fermi level. For a shift from a gas, the clean face's work function is added. A shift is this line less the other, so that a positive one is a higher binding energy. Its initial-state part is the change in the depth of the shell's Kohn–Sham level without a hole, and its final-state part is the rest, which is negative where the hole is better screened. Satellites, multiplets and vibrations are left out.", "method": "Plane-wave PAW DFT in VASP 6.6.1, in r²SCAN, RPBE and PBEsol, all on that one structure, with a cutoff of 450 eV, real-space projectors, Gaussian smearing of 0.15 eV, a Γ-centred 3×3 mesh, and the Coulomb kernel cut off across the vacuum. The PAW files are Ti_sv, Ru and O. Each energy is the difference of two self-consistent total energies, with and without the hole (ΔSCF). The hole is spherical and has no spin, and the rest of the core is frozen. The runs have no spin. The electron goes to the Fermi level. Our own classical correction, for a charge and its mirror image with the calculated dipole, takes out the repulsion of the hole's periodic images. Charges are Bader's, from critic2, and count the hole's own. They're only a rough guide to a shift, since a hole makes its atom's basin swell, and the border between two atoms of one element moves easily. So a species' gain of Bader electrons overstates what the hole draws from the slab, most of all where its atom is bonded to the surface. A bond here is a distance within about 0.4 Å of the sum of two covalent radii.", "scale": "The calculation gives only differences, so each functional is made to match one measured line of each element, which no shift depends on: Ru 3d5/2 at 280 eV from the Fermi level in ruthenium (as given by the X-Ray Data Booklet); O 1s at 539.9 eV in H2O gas (as given by Ozaki et al., 2016); Ti 2p3/2 at 453.8 eV from the Fermi level in titanium (as given by the X-Ray Data Booklet).", "known_errors": "Our lab check was on faces of metals, clean and with atoms or small molecules. r²SCAN missed 19 measured shifts of the substrate's own top atoms by 0.07 eV on average, or 20% of their mean size (RPBE by 0.06 eV and PBEsol by 0.06 eV), and by 0.1 at most, and had the right sign in 15 of the 15 of 0.2 eV or more. It missed 34 binding energies by 0.20 eV on average, or 0.05% (RPBE by 0.26 eV and PBEsol by 0.27 eV), and by 0.7 at most. In a change of those from one species or surface to another it missed by 0.29 eV, or 23% of the changes' mean size. That met our own marks. It had no case like this one, with such a species on this sort of substrate, so these values' errors may be larger. A transition metal's own line in a compound is less sure: r²SCAN missed 6 measured shifts of Ti, Cr, Fe and Co between gases by 0.45 eV on average, or 18% (HSE06 by 0.30 eV). The scale of Ru is set in a metallic crystal, and carries over to other materials less well. On such scales r²SCAN's binding energies of gases were off from measurements by -0.1 to +0.1 eV for Sn, -1.2 to -0.3 eV for Ti, -1.1 to -0.3 eV for Cr, +0.3 to +0.4 eV for Fe and +0.2 to +0.9 eV for Co (at most 0.3%), and no other element was tested. A distance between such a line and another element's has that error too, and shifts between like compounds should be surer. On the molecules by which we chose the PAW files, r²SCAN's shifts differed on average from those of all-electron PySCF, whose whole core relaxes, by 0.34 eV for Ru (5%; 3 molecules; 0.07 eV in the final-state part alone), 0.03 eV for O (2%; 8 molecules; 0.05 eV in the final-state part alone) and 0.09 eV for Ti (3%; 3 molecules; 0.10 eV in the final-state part alone). In tests on Al, Cu or Ru, a line moved by 0.02 eV on average and 0.07 at most with the holes twice as far apart, at the same coverage (6 holes, in PBEsol); by 0.01 eV on average and 0.02 at most with a finer k-mesh (6 holes, in PBEsol); by 0.04 eV on average and 0.14 at most with a cutoff of 600 eV and exact projectors (6 holes, in r²SCAN). At the top of a tall species the holes' distance moved one by 0.11 eV. No thicker slab of a metal was tested. No shift of a surface species from a free molecule was checked against measurements, and such a one also has the error of the face's vacuum level. The lines are for this coverage, and include the field of the species in the other cells. In three PBEsol tests outside metals, a quarter of the coverage moved a line by 0.14 to 0.37 eV, or 14 to 27% of the species' change to the vacuum level. A line also depends on its structure: bonds 0.02 Å shorter moved one molecule's Hf 4f by 0.22 eV.", "substrate": {"about": "Its own lines are of a hole in a supercell of 96 atoms of the bulk crystal, at the slab's calculated lattice. The scales' crystals have lattices of their own, so even a pure metal's line can differ a little from the one that sets its scale.", "binding_energy_eV": {"Ti 2p3/2": {"r²SCAN": 453.73, "RPBE": 453.73, "PBEsol": 453.73}}, "clean_face's_work_function_eV": {"r²SCAN": 4.56, "RPBE": 4.31, "PBEsol": 4.49}, "work_function_with_the_species_in_r²SCAN_eV": 4.19}, "lines": [{"line": "Ru 3d5/2", "atom": "Ru1", "which_is": "Ru in O2Ru, bonded to 2 O, and to 2 Ti of the surface", "atoms_like_it_with_itself": 1, "bond_lengths_ang": {"O": [2.11, 2.15], "surface Ti": [2.28, 2.3]}, "height_over_the_clean_face's_outermost_heavy_atom_ang": 1.5, "binding_energy_eV": {"r²SCAN": 279.03, "RPBE": 279.07, "PBEsol": 279.09}, "shifts": [{"from": "free RuO4's Ru bonded to 4 O", "eV": {"r²SCAN": -12.06, "RPBE": -11.5, "PBEsol": -11.26}, "initial-state_part_in_r²SCAN_eV": -7.88, "final-state_part_in_r²SCAN_eV": -4.18}], "in_r²SCAN": {"bader_charge_without_and_with_the_hole_e": [-0.35, -0.36], "species'_gain_of_bader_electrons_with_the_hole": 0.94, "correction_for_the_hole's_images_already_included_eV": 0.0}}, {"line": "O 1s", "atom": "O2", "which_is": "O, bonded to 3 Ti of the surface", "atoms_like_it_with_itself": 2, "bond_lengths_ang": {"surface Ti": [1.91, 1.93, 1.93]}, "height_over_the_clean_face's_outermost_heavy_atom_ang": 1.1, "binding_energy_eV": {"r²SCAN": 530.42, "RPBE": 530.4, "PBEsol": 530.6}, "shifts": [{"from": "free RuO4's O bonded to Ru", "eV": {"r²SCAN": -4.34, "RPBE": -4.44, "PBEsol": -4.32}, "initial-state_part_in_r²SCAN_eV": -1.79, "final-state_part_in_r²SCAN_eV": -2.55}], "in_r²SCAN": {"bader_charge_without_and_with_the_hole_e": [-1.25, -0.81], "species'_gain_of_bader_electrons_with_the_hole": 0.57, "range_of_the_like_atoms'_initial-state_shifts_from_this_one_eV": [0.0, 0.05], "correction_for_the_hole's_images_already_included_eV": 0.0}}, {"line": "O 1s", "atom": "O3", "which_is": "O in O2Ru, bonded to Ru, and to 3 Ti of the surface", "atoms_like_it_with_itself": 2, "bond_lengths_ang": {"Ru": [2.15], "surface Ti": [1.97, 1.98, 2.05]}, "height_over_the_clean_face's_outermost_heavy_atom_ang": 1.2, "binding_energy_eV": {"r²SCAN": 530.75, "RPBE": 530.77, "PBEsol": 531.0}, "shifts": [{"from": "free RuO4's O bonded to Ru", "eV": {"r²SCAN": -4.01, "RPBE": -4.08, "PBEsol": -3.92}, "initial-state_part_in_r²SCAN_eV": -1.43, "final-state_part_in_r²SCAN_eV": -2.58}], "in_r²SCAN": {"bader_charge_without_and_with_the_hole_e": [-1.24, -0.81], "species'_gain_of_bader_electrons_with_the_hole": 0.66, "correction_for_the_hole's_images_already_included_eV": 0.0}}, {"line": "Ti 2p3/2", "atom": "Ti4", "which_is": "surface Ti bonded to 9 Ti, and to O and Ru of the species", "atoms_like_it_with_itself": 2, "bond_lengths_ang": {"Ti": "2.70 to 3.05", "species O": [2.05], "species Ru": [2.3]}, "height_over_the_clean_face's_outermost_heavy_atom_ang": -0.2, "binding_energy_eV": {"r²SCAN": 453.62, "RPBE": 453.67, "PBEsol": 453.66}, "shifts": [{"from": "the substrate's own line", "eV": {"r²SCAN": -0.11, "RPBE": -0.07, "PBEsol": -0.07}, "initial-state_part_in_r²SCAN_eV": -0.24, "final-state_part_in_r²SCAN_eV": 0.13}], "in_r²SCAN": {"bader_charge_without_and_with_the_hole_e": [0.52, -0.29], "range_of_the_like_atoms'_initial-state_shifts_from_this_one_eV": [0.0, 0.08], "correction_for_the_hole's_images_already_included_eV": 0.0}}, {"line": "Ti 2p3/2", "atom": "Ti5", "which_is": "surface Ti bonded to 9 Ti, and to 2 O of the species", "atoms_like_it_with_itself": 2, "bond_lengths_ang": {"Ti": "2.85 to 3.05", "species O": [1.92, 1.93]}, "height_over_the_clean_face's_outermost_heavy_atom_ang": 0.2, "binding_energy_eV": {"r²SCAN": 454.25, "RPBE": 454.23, "PBEsol": 454.21}, "shifts": [{"from": "the substrate's own line", "eV": {"r²SCAN": 0.52, "RPBE": 0.49, "PBEsol": 0.48}, "initial-state_part_in_r²SCAN_eV": 0.5, "final-state_part_in_r²SCAN_eV": 0.02}], "in_r²SCAN": {"bader_charge_without_and_with_the_hole_e": [0.93, 0.4], "range_of_the_like_atoms'_initial-state_shifts_from_this_one_eV": [0.0, 0.08], "correction_for_the_hole's_images_already_included_eV": 0.0}}, {"line": "Ti 2p3/2", "atom": "Ti6", "which_is": "surface Ti bonded to 9 Ti, and to O of the species", "atoms_like_it_with_itself": 6, "bond_lengths_ang": {"Ti": "2.77 to 3.11", "species O": [1.93]}, "height_over_the_clean_face's_outermost_heavy_atom_ang": 0.0, "binding_energy_eV": {"r²SCAN": 453.88, "RPBE": 453.88, "PBEsol": 453.88}, "shifts": [{"from": "the substrate's own line", "eV": {"r²SCAN": 0.15, "RPBE": 0.15, "PBEsol": 0.14}, "initial-state_part_in_r²SCAN_eV": 0.23, "final-state_part_in_r²SCAN_eV": -0.08}], "in_r²SCAN": {"bader_charge_without_and_with_the_hole_e": [0.22, -0.29], "range_of_the_like_atoms'_initial-state_shifts_from_this_one_eV": [-0.04, 0.15], "correction_for_the_hole's_images_already_included_eV": 0.0}}], "agreement_of_the_functionals": {"shifts_whose_sign_they_agree_on": 5, "shifts_whose_sign_they_disagree_on": 0, "other_shifts_within_0.1_eV_of_zero_in_one_or_more": 1, "their_mean_span": "0.19 eV, or 5% of the shifts' mean size"}, "clean_face's_top_atoms'_binding_energies_in_r²SCAN_eV": ["Ti bonded to 9 Ti, 0.0 Å deep: 453.67", "Ti bonded to 12 Ti, 2.2 Å deep: 453.67"], "structure": {"about": "In Å, with z along the outward normal. The atoms with lines are numbered, and the rest of the species and the slab's nearest atoms follow.", "cell_ang": [[11.71, 0.0, 0.0], [-5.855, 10.141, 0.0], [0.0, 0.0, 19.0]], "atoms": ["Ru1 0.00 0.00 0.00", "O2 3.05 4.23 -0.44", "O3 -1.43 1.56 -0.37", "Ti4 -1.49 0.05 -1.75", "Ti5 1.50 5.01 -1.28", "Ti6 -1.39 5.12 -1.52", "O 1.41 -1.54 -0.29", "O -0.05 4.25 -0.44", "Ti 4.39 5.16 -1.44", "Ti 0.00 2.53 -1.30", "Ti 3.03 2.61 -1.49", "Ti 2.83 -2.38 -1.34", "Ti -2.85 2.47 -1.39", "Ti 0.01 -2.36 -1.46", "Ti 1.55 0.08 -1.67", "Ti -3.01 0.93 -3.80", "Ti -1.42 -1.74 -3.84", "Ti 0.09 5.90 -3.73", "Ti 0.04 0.93 -3.89", "Ti -2.87 6.03 -3.71", "Ti -1.44 3.33 -3.67", "Ti 1.47 3.39 -3.67", "Ti 0.00 7.64 -1.64", "Ti -2.93 -2.46 -1.64", "Ti 2.91 5.89 -3.71", "Ti -4.42 0.03 -1.58", "Ti -4.36 5.09 -1.62", "Ti 1.45 -1.72 -3.81", "Ti -5.75 2.56 -1.66"]}, "run_times": ["the ground state of a slab in VASP, in PBEsol and then RPBE and then r²SCAN (69 atoms): 2,471 s on 16 vCPUs (AMD EPYC).", "a core hole of a slab in VASP, in PBEsol and then RPBE and then r²SCAN, 6 runs (69 atoms): 3,305 to 6,207 s each on 16 vCPUs (AMD EPYC, Intel Xeon)."]}